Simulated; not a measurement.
{"formula": "AgCoRuF6", "space_group": "P-31c", "property": "altermagnetism and spin splitting", "method": {"name": "r²SCAN+U (U = 2.3 eV on Co)", "program": "dft", "known_error": "Its classing of a given order agreed with a second analysis for all 137 antiferromagnets in our tests, so it is as sure as the calculated order and structure."}, "notes": ["These values belong to the calculated collinear order, which may well not be the real one, and another order would have others.", "In the calculated order, spins are parallel out to 3.11 Å, and opposed in all of the Co–Ru pairs at 5.12 Å and in none of the Co–Co pairs at 5.38 Å. The real crystal's pattern can be another.", "The remaining notes are on the crystal's structure and ground state.", "r²SCAN+U can choose the wrong magnetic order, or give one to a crystal that really has none."], "caution": "The crystal's structure or ground state is in some doubt; see the notes after the results.", "values": {"is_altermagnet": false, "largest_spin_moment_within_a_sphere_μB": 2.65}, "structure": {"cell": {"a": 5.383, "c": 10.25}, "sites": [["Ag", "2b", 0, 0, 0], ["Co", "2c", "1/3", "2/3", 0.25], ["Ru", "2d", "2/3", "1/3", 0.25], ["F", "12i", 0.0063, 0.3577, 0.6477]], "relaxed_in": "r²SCAN+U (U = 2.3 eV on Co)", "starting_structure": "a calculated one from the Alexandria database"}, "ground_state": {"method": "r²SCAN+U", "program": "dft", "energy_above_hull_meV_per_atom": 56, "magnetic_order": "antiferromagnetic", "kind_of_order_is_decided_in_this_method": false}, "notes_on_the_results": {"notes": ["It isn't an altermagnet, since an inversion takes one spin's atoms to the other's, which makes the two spins' bands the same at every k-point. None of the orders that were searched is one.", "The remaining notes are on the crystal's structure and ground state.", "The magnetic order is undecided, since the lowest states are too close to rank with confidence.", "The gap depends on the order: in r²SCAN+U and on the same k-points, another state, with a net moment of 4.0 μB per formula unit, has a gap that is 0.06 eV narrower.", "The crystal has moments on Ru, which has no U, and in our tests on such compounds the gap in r²SCAN+U was typically a third of HSE06's.", "The ground state leaves out spin–orbit coupling, which is strong on Ru, and can change or remove the moments, and with them the order and any gap."]}}